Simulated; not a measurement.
{"formula": "Ca3Mg3Zn2", "space_group": "P-62m", "property": "orbital make-up of the electronic states", "method": {"name": "r²SCAN, with Löwdin's projections of the states", "program": "our DFT code", "known_error": "In our tests on 61 crystals, our DFT code and VASP agreed within 0.05 eV on a centre and 1 point on a share nine times in ten, but another choice of orbitals often changes a share by 10 to 60% of itself, and typically moves a centre by 0.1 eV, or by 0.3 for an early metal's d and 0.7 for a metal's p."}, "notes": ["Our DFT code projects the states on free atoms' orbitals, made orthogonal by Löwdin's method, and our own script averages over energy, so counts and shares are approximate.", "A shell's centre is the mean energy of the middle 80% of its filled states, over all its element's atoms, and its marks are the means around their 10% and 90% points. Its count includes its share of the bonds, so a formally empty shell has one too.", "In our tests against measurement (in arXiv:1505.05245 and arXiv:2007.11150), r²SCAN put the d states of Zn and Cd 1.6 to 3.2 eV too high.", "Energies are from the Fermi level, and states are counted down to −17 eV. A shell may have gaps between its marks, so its centre is a mean and needn't be a level. Weight in a distant band can pull a mark far out, and the centre too.", "Densities of states are of both spins, and are converged to about 5%, except beside narrow peaks and in dips. Those at the Fermi level are averaged over about 0.1 eV, so beside a steep edge they take in its tail.", "The empty d shell of Ca is projected on for the shares, and not for the counts.", "The d shell of Ca is wide enough to take in part of the neighbours' states, so its weight at the Fermi level can be too high."], "caution": "Some of these results are doubtful; see the notes after them.", "structure": {"cell": {"a": 7.829, "c": 4.051}, "sites": [["Ca", "3f", 0.4117, 0, 0], ["Mg", "3g", 0.7637, 0, 0.5], ["Zn", "2d", "1/3", "2/3", 0.5]], "relaxed_in": "r²SCAN", "starting_structure": "a calculated one from the Alexandria database"}, "values": {"filled_shells": {"Zn 3d": {"electrons_per_atom": 10.0, "centre_eV": -7.3, "lower_mark_eV": -7.3, "upper_mark_eV": -7.3}}, "states_at_the_fermi_level_per_eV_per_atom": 0.7, "mean_states_per_eV_per_atom_in_ranges_from_the_fermi_level": {"−1.5 to 0 eV": 0.5, "−0.3 to 0 eV": 0.59, "0 to 0.3 eV": 0.68, "0 to 1.5 eV": 0.64}, "shares_at_the_fermi_level_percent": {"Ca 3d": 42, "the rest": 58}, "states_at_the_fermi_level_per_eV_per_atom_of_its_element": {"Ca 3d": 0.78, "Zn 3d": 0.005}}, "ground_state": {"method": "r²SCAN", "program": "our DFT code", "energy_above_hull_meV_per_atom": 76, "magnetic_order": "none"}, "notes_on_the_results": {"notes": ["Within 1.5 eV of the Fermi level the density of states, per eV and atom and averaged over about 0.1 eV, is highest (0.77) at +0.65 eV. Within 1.5 eV of the Fermi level it is lowest (0.33) at −1.35 eV.", "The rest of the states lies in shells that aren't named, such as most elements' outer s, or in no orbital, as between the atoms. At the Fermi level it is so large that the named shells are a poor description. Most metals' empty p shells aren't projected on, so their neighbours' counts and shares take in part of that weight."]}, "run_times": {"this_property": ["Our DFT code, r²SCAN single point with density of states, 2 runs (8 atoms, 324 k-points, 1,600-point k-mesh for the density of states): 17 to 19 s each on 16 vCPUs (AMD EPYC).", "Of these, the runs added for the analysis of the shells (methods run: r²SCAN) used 5.1 vCPU-minutes.", "Of these, the runs added for the analysis of the Fermi level (methods run: r²SCAN) used 4.5 vCPU-minutes.", "A calculation may also rest on runs that weren't added for it."]}}